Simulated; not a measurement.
{"formula": "VCo2Pt6", "space_group": "C2/m", "property": "plasma frequency and Fermi velocity", "method": {"name": "r²SCAN", "program": "The DFT code and BoltzTraP2 26.3.1", "known_error": "In our tests on 28 metals, its plasma frequencies missed the measured ones by 13% in the median and were mostly too high, most of all in the magnets Fe and FeSn, at 1.7 and 2.6 times the measured."}, "notes": ["BoltzTraP2 interpolated the bands from 3350 irreducible k-points. The sums over the Fermi surface are at 300 K, without spin–orbit coupling. The plasma frequency is Drude's, unscreened. All electrons are taken to have one mean free path λ, which isn't calculated. Correlations that make electrons heavier are left out.", "These are the figures of the magnetic order that is given, and can change much with that order.", "The remaining notes are on the crystal's structure and ground state.", "r²SCAN puts the magnetic metals Cr, Fe and Co too low in energy beside many of their compounds, so one that has been made can seem unstable, most of all where that element is among its competing phases.", "r²SCAN can give a metal moments that are too large, or that the real one lacks, and can choose the wrong order."], "caution": "The crystal's structure or ground state is in some doubt; see the notes after the results.", "values": {"plasma_frequency_eV": 3.9, "rms_fermi_velocity_1e5_m_per_s": 3.34, "resistivity_times_mean_free_path_1e-16_ohm_m2": 12.1, "lowest_plasma_frequency_eV": 3.48, "highest_plasma_frequency_eV": 4.13, "resistivity_times_mean_free_path_along_best_axis_1e-16_ohm_m2": 10.6, "resistivity_times_mean_free_path_along_worst_axis_1e-16_ohm_m2": 15.9, "spin_polarisation_of_current_percent": 4}, "structure": {"cell": {"a": 8.557, "b": 3.851, "c": 8.192, "beta": 108.46}, "sites": [["V", "2a", 0, 0, 0], ["Co", "4i", 0.3349, 0, 0.7771], ["Pt", "4i", 0.0006, 0, 0.6815], ["Pt", "4i", 0.3329, 0, 0.444], ["Pt", "4i", 0.3372, 0, 0.1022]], "relaxed_in": "r²SCAN", "starting_structure": "a calculated one from the Alexandria database"}, "ground_state": {"method": "r²SCAN", "program": "dft", "energy_above_hull_meV_per_atom": 65, "magnetic_order": "ferrimagnetic"}, "notes_on_the_results": {"notes": ["The plasma frequency is 4.13 eV along b, 4.05 at 20° from the normal to the bc plane and 3.48 at 20° from c, with a root mean square of 3.90.", "The resistivity times λ is 10.6 × 10⁻¹⁶ Ω m² along b, 11.0 at 18° from the normal to the bc plane and 15.9 at 18° from c, with a harmonic mean of 12.1.", "The mean plasma frequency is 2.81 eV for the majority spin and 2.70 eV for the minority spin, which add in squares. In these sums the two spins have 0.21 and 0.53 states per eV and atom, with root-mean-square velocities of 4.50 and 2.74 × 10⁵ m/s. With one relaxation time, the current's spin polarisation is 4%, in favour of the majority spin.", "The remaining notes are on the crystal's structure and ground state.", "The crystal lies 65 meV per atom above another structure of this formula, one built by analogy with a form of Co₂NiPt₆, in space group Fmmm."]}, "run_times": {"this_property": ["r²SCAN single point with band energies, 15 runs (9 atoms, 675 k-points, spin-polarised): from 31 s (bands at 164 k-points) to 92 s (bands at 320 k-points) on 16 vCPUs (Intel Xeon), summing to 14 min.", "BoltzTraP2, band interpolation and Boltzmann transport, 3 runs (9 atoms): from 5 s (15 bands, 164 irreducible k-points) to 11 s (16 bands, 1,214 irreducible k-points) on 4 vCPUs (AMD EPYC), summing to 23 s.", "BoltzTraP2, band interpolation and Boltzmann transport (9 atoms, 16 bands, 3,350 irreducible k-points): 36 s on 32 vCPUs (Intel Xeon).", "Together these used 4.1 vCPU-hours."]}}